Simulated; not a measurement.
{"formula": "B4C", "space_group": "Cm", "property": "surface energy and band edges", "of": {"face": "(1 1 0)", "terminations": ["2 B, with 2 B at 0.58 Å and C at 0.82 Å beneath it as cut", "B3C, with 2 B at 0.88 Å beneath it as cut"]}, "method": {"name": "r²SCAN on a slab", "program": "dft"}, "notes": ["The cut breaks 33.4 B–B (1.75 to 1.83 Å) and 8.4 B–C (1.73 to 1.76 Å) bonds per nm², for the two new faces together.", "The slab's two sides differ, so its energy and stress are their means, and any pair of numbers is in the order of the terminations.", "The slab is bare and stoichiometric. A learned potential (PET-OMat) chose its cut.", "The remaining notes are on the crystal's structure and ground state.", "The gap in r²SCAN is typically 20 to 30% too narrow, by our tests."], "caution": "Some of these results are doubtful; see the notes after them.", "values": {"mean_surface_energy_J_per_m2": null, "ionisation_energy_eV": null, "electron_affinity_eV": null}, "structure": {"cell": {"a": 8.753, "b": 5.594, "c": 5.045, "beta": 118.8}, "sites": [["B", "2a", 0, 0, 0], ["B", "2a", 0.1852, 0, 0.6568], ["B", "2a", 0.3834, 0, 0.6312], ["B", "2a", 0.6939, 0, 0.8083], ["B", "4b", 0.0249, 0.1625, 0.324], ["B", "4b", 0.1327, 0.2568, 0.1185], ["B", "4b", 0.2509, 0.2543, 0.5141], ["B", "4b", 0.3566, 0.161, 0.304], ["C", "2a", 0.1965, 0, 0.9944], ["C", "2a", 0.5729, 0, 0.9232], ["C", "2a", 0.8177, 0, 0.701]], "relaxed_in": "r²SCAN", "starting_structure": "a calculated one from the Alexandria database", "slab": {"atoms": 75, "thickness_A": 22.6, "surface_cell": {"a": 5.04, "b": 5.19, "gamma": 66.0}}}, "ground_state": {"method": "r²SCAN", "program": "dft", "energy_above_hull_meV_per_atom": 0, "magnetic_order": "none"}, "notes_on_the_results": {"notes": ["As cut, the slab has an electric field inside, from a polar cut or from charge that passes between its sides, and it wasn't relaxed. Another termination of this face needn't have one. Such a field tilts a slab's levels, and makes its energy depend on its thickness. So its figures are unreliable, and none is given as a value."], "on_the_method": {"known_error": "None applies, since it gives no value."}}, "run_times": {"this_property": ["The learned potential PET-OMat, first guess at the structure, which DFT may not use (15 atoms): 10 s on 4 vCPUs (Intel Xeon).", "The learned potential PET-OMat, screening and relaxations of candidate slabs, 5 runs (at most 128 atoms): from 3.1 min (1 face) to 14 min (12 faces) on 16 vCPUs (AMD EPYC), summing to 30 min.", "r²SCAN single point, 27 runs: from 3 s (30 atoms, 56 k-points) to 17 min (150 atoms, 60 k-points, cell with vacuum) on 16 vCPUs, summing to 59 min.", "r²SCAN single point, 6 runs: from 5 s (15 atoms, 96 k-points) to 25 s (45 atoms, 16 k-points, cell with vacuum) on 4 vCPUs (AMD EPYC), summing to 61 s.", "r²SCAN relaxation in a fixed cell, 3 runs (cell with vacuum): from 1.8 min (45 atoms, 49 k-points, 5 steps) to 2.5 min (75 atoms, 49 k-points, 4 steps) on 16 vCPUs (AMD EPYC), summing to 6.1 min.", "HSE06 single point with band energies (15 atoms, 60 k-points, bands at 4 k-points): 17 s on 16 vCPUs (AMD EPYC).", "r²SCAN single point with band energies, 2 runs (15 atoms, 60 k-points, bands at 1 k-point): 5 s each on 4 vCPUs (AMD EPYC).", "HSE06 single point (45 atoms, 16 k-points, cell with vacuum): 4.4 min on 16 vCPUs (AMD EPYC).", "Together these used 27 vCPU-hours.", "These runs were for 8 cuts of its faces together."]}}